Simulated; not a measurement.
{"formula": "Ca2Rh3As2", "space_group": "C2/m", "property": "orbital make-up of the electronic states", "method": {"name": "r²SCAN, with Löwdin's projections of the states", "program": "our DFT code", "known_error": "In our tests on 61 crystals, our DFT code and VASP agreed within 0.05 eV on a centre and 1 point on a share nine times in ten, but another choice of orbitals often changes a share by 10 to 60% of itself, and typically moves a centre by 0.1 eV, or by 0.3 for an early metal's d and 0.7 for a metal's p."}, "notes": ["Our DFT code projects the states on free atoms' orbitals, made orthogonal by Löwdin's method, and our own script averages over energy, so counts and shares are approximate.", "A shell's centre is the mean energy of the middle 80% of its filled states, over all its element's atoms, and its marks are the means around their 10% and 90% points. Its count includes its share of the bonds, so a formally empty shell has one too.", "Energies are from the Fermi level, and states are counted down to −12 eV, or −17 for As 4s and As 4p. A shell may have gaps between its marks, so its centre is a mean and needn't be a level. Weight in a distant band can pull a mark far out, and the centre too.", "Densities of states are of both spins, and are converged to about 5%, except beside narrow peaks and in dips. Those at the Fermi level are averaged over about 0.1 eV, so beside a steep edge they take in its tail.", "The rest of the states lies in shells that aren't named, such as most elements' outer s, or in no orbital, as between the atoms. Most metals' empty p shells aren't projected on, so their neighbours' counts and shares take in part of that weight.", "The empty d shell of Ca is projected on for the shares, and not for the counts.", "The d shell of Ca is wide enough to take in part of the neighbours' states, so its weight at the Fermi level can be too high."], "values": {"filled_shells": {"Rh 4d": {"electrons_per_atom": 8.5, "centre_eV": -2.36, "lower_mark_eV": -4.8, "upper_mark_eV": -0.8}, "As 4s": {"electrons_per_atom": 1.6, "centre_eV": -12.04, "lower_mark_eV": -12.6, "upper_mark_eV": -7.4}, "As 4p": {"electrons_per_atom": 3.8, "centre_eV": -4.28, "lower_mark_eV": -5.9, "upper_mark_eV": -1.2}}, "states_at_the_fermi_level_per_eV_per_atom": 0.59, "mean_states_per_eV_per_atom_in_ranges_from_the_fermi_level": {"−1.5 to 0 eV": 0.83, "−0.3 to 0 eV": 0.55, "0 to 0.3 eV": 0.49, "0 to 1.5 eV": 0.47}, "shares_at_the_fermi_level_percent": {"Rh 4d": 56, "As 4p": 21, "Ca 3d": 12, "As 4s": 1, "the rest": 9}, "states_at_the_fermi_level_per_eV_per_atom_of_its_element": {"Ca 3d": 0.26, "Rh 4d": 0.77, "As 4s": 0.025, "As 4p": 0.43}}, "structure": {"cell": {"a": 10.588, "b": 3.8, "c": 7.084, "beta": 114.13}, "sites": [["Ca", "4i", 0.3751, 0, 0.2345], ["Rh", "2a", 0, 0, 0], ["Rh", "4i", 0.1396, 0, 0.4324], ["As", "4i", 0.3492, 0, 0.7742]], "relaxed_in": "r²SCAN", "starting_structure": "a calculated one from the Alexandria database"}, "ground_state": {"method": "r²SCAN", "program": "our DFT code", "energy_above_hull_meV_per_atom": 102, "magnetic_order": "none"}, "notes_on_the_results": {"notes": ["Within 1.5 eV of the Fermi level the density of states, per eV and atom and averaged over about 0.1 eV, is highest (1.53) at the lower end of that range. Within 1.5 eV of the Fermi level it is lowest (0.33) at +1.15 eV."]}, "run_times": {"this_property": ["Our DFT code, r²SCAN single point with density of states, 2 runs (7 atoms, 600 k-points, 3,610-point k-mesh for the density of states): 33 to 70 s each on 16 vCPUs (Intel Xeon).", "Of these, the runs added for the analysis of the shells (methods run: r²SCAN) used 19 vCPU-minutes.", "Of these, the runs added for the analysis of the Fermi level (methods run: r²SCAN) used 8.8 vCPU-minutes.", "A calculation may also rest on runs that weren't added for it."]}}